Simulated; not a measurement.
{"material": "amorphous SiO₂/largely crystalline HfO₂ with an oxide layer of 50% La and 50% Na", "family": "dipole layers between amorphous silica and largely crystalline hafnia", "design": {"dopant": "Na", "codopant": "La", "share": 50}, "added_cations_1e14_per_cm2": {"La": 3.63, "Na": 3.63}, "method": "Learned potentials made this structure. NEP89 quenched the two films, and PET-MAD relaxed them, and then, with every mass set to 25 u, melted the middle of the stack at 5000 K, held it at 3200 K for 4.5 ps, cooled it to 1400 K in 9 ps and then to 100 K, and relaxed it. r²SCAN at 500 eV (PAW, Γ point, dipole correction) then relaxed it for up to 12 steps, towards 0.12 eV/Å. Atoms tagged 0 stayed where the potentials put them, and those tagged 2 moved as one body. The undoped stacks' and crystalline oxides' values were calculated beforehand in the DFT code, with the same PAW files. A threshold shift is the vacuum step of a blank, which is the same stack with a layer of HfO₂, less this stack's.", "check_against_measurements": "This method missed its check: for six elements, differences between mean shifts were 0.32 V off, where 0.25 was allowed and predicting no change gives 0.44. That supports a large change's direction, and not its size. The other quantities are unchecked. No measured shift was compared for Na.", "limits": "There is no silicon channel, gate metal or fixed charge, and the layer was put at the interface by hand. The potentials have no explicit long-range electrostatics. PET-MAD's energies favour large dipoles more than r²SCAN's do, so it probably exaggerates differences between layers. The slab's free faces can set its gap. The melt's height is fixed by an assumed volume for each oxide, which the added thickness mostly repeats.", "note": "This is one small glass. Its step scatters from glass to glass by 0.6 to 1.2 V, depending on the layer, so only the mean of many is a prediction. A state's shares are as the DFT code divides it among the atoms, and another division would give other shares.", "zero_of_the_shifts": "The blank only adds HfO₂ to HfO₂, which should shift nothing, yet its vacuum step lies 0.26 ± 0.05 V from that of the stack with no layer, for an unknown cause. So the zero of these shifts is unsure by about that much, and those from the blank were mostly more negative than the measured ones.", "threshold_shift_of_all_cells_V": {"mean": -1.167, "standard_error": 0.083, "cells": 125, "mean_from_the_stack_with_no_layer": -0.897}, "r2SCAN": {"vacuum_step_hafnia_less_silica_eV": -0.214, "slab_gap_eV": 4.171, "highest_filled_state_shares": {"O": 0.96, "Si": 0.0, "Hf": 0.04, "Na": 0.0, "La": 0.0}, "lowest_empty_state_shares": {"O": 0.67, "Si": 0.28, "Hf": 0.01, "Na": 0.02, "La": 0.01}, "threshold_shift_V": -1.482, "largest_force_left_eV_per_angstrom": 0.051, "dopants": {"La": {"effective_coordination_number": 5.99, "oxygen_bond_angstrom": 2.436, "share_of_its_oxygens_on_Si": 0.36, "share_of_its_oxygens_on_Hf": 0.76}, "Na": {"effective_coordination_number": 4.56, "oxygen_bond_angstrom": 2.389, "share_of_its_oxygens_on_Si": 0.52, "share_of_its_oxygens_on_Hf": 0.57}}, "Si_O_Si_bridges": 42, "oxygens_on_one_Si": 12, "O_O_bonds": 0}, "structure_from_the_learned_potentials": {"cell_angstrom": [10.5, 10.5, 29.0], "elements": "O O O O O Si Si O O O O O O O Si O O Si O O O Si Si Si Si O O Si O O O Si O Si O O O O O O O Si O O O Si O Si O O Si Si O O Si O Si O O Si Si O O O Si O Si O O Si O Si O O O O Hf Hf O Hf Hf O O O O O O O O Hf O O Hf Hf O Hf O Hf Hf O O O Hf O Hf Hf O Hf O Hf O O O O Hf O Hf Hf O Hf O Hf O Hf O O O O O O O O O O O O O O O Hf Hf Hf O O Na O O O La Na O La O O O La Na La Na O", "tags": "0001000011000001111000010111010011111001001001101011111011010011100111102112122122111112222121222111112112221121221212221112111222121122212121121111111111111111", "positions_angstrom": [[8.595, 2.858, 5.3], [7.49, 2.323, 7.61], [4.572, 2.184, 7.894], [1.848, 3.614, 14.589], [8.938, 7.068, 8.551], [7.246, 3.088, 6.201], [4.482, 1.883, 6.305], [7.182, 4.684, 6.483], [5.353, 3.511, 13.039], [2.86, 1.335, 9.445], [0.291, 10.341, 7.964], [3.583, 8.041, 5.848], [9.866, 8.601, 6.258], [5.073, 6.066, 6.412], [10.054, 2.414, 5.902], [10.29, 6.109, 12.2], [0.53, 3.121, 12.38], [3.934, 2.648, 9.334], [3.436, 4.216, 9.627], [5.875, 2.416, 5.621], [7.478, 7.368, 6.45], [3.532, 6.531, 6.452], [8.811, 2.454, 8.532], [0.776, 7.912, 16.265], [6.568, 6.095, 6.986], [8.555, 4.156, 9.073], [1.823, 9.701, 10.358], [4.587, 9.882, 12.106], [2.935, 6.519, 7.972], [2.255, 5.048, 12.42], [10.207, 0.818, 5.564], [3.209, 9.513, 6.436], [3.062, 2.463, 12.35], [9.452, 9.472, 12.012], [2.074, 7.467, 11.764], [3.027, 9.744, 12.708], [9.126, 1.232, 9.511], [2.65, 5.409, 5.638], [6.499, 6.269, 8.608], [4.995, 2.454, 10.54], [4.184, 0.282, 6.06], [2.167, 3.931, 6.179], [1.261, 5.754, 9.979], [8.343, 9.506, 8.077], [10.048, 2.59, 7.512], [8.045, 5.782, 9.234], [5.118, 0.845, 12.558], [9.527, 10.202, 8.974], [8.024, 6.111, 10.8], [0.786, 3.398, 5.476], [1.976, 3.503, 12.984], [1.843, 9.049, 11.863], [9.651, 9.442, 10.381], [4.396, 9.844, 10.443], [1.312, 6.052, 11.6], [2.064, 4.099, 7.814], [3.12, 10.181, 9.473], [6.004, 6.219, 20.137], [1.741, 9.798, 5.84], [8.651, 6.519, 12.231], [8.673, 8.107, 7.282], [3.147, 9.31, 8.038], [8.612, 8.15, 12.422], [5.883, 7.773, 18.104], [8.602, 1.319, 13.843], [3.262, 2.797, 5.774], [2.335, 5.307, 8.884], [0.462, 9.35, 12.617], [5.333, 8.673, 12.815], [4.693, 2.374, 12.154], [9.004, 0.443, 12.476], [0.245, 10.005, 6.374], [3.948, 2.699, 23.634], [0.583, 4.458, 17.96], [5.097, 9.638, 16.185], [1.507, 2.698, 23.694], [6.956, 0.974, 19.685], [2.656, 4.448, 23.268], [9.156, 7.948, 21.68], [9.674, 9.687, 18.18], [0.068, 6.197, 22.17], [9.197, 9.703, 23.63], [2.887, 2.69, 19.443], [2.882, 9.779, 19.816], [8.207, 0.486, 17.358], [0.356, 9.615, 19.971], [8.421, 5.08, 18.595], [9.196, 2.702, 23.632], [6.755, 2.7, 23.687], [2.655, 0.948, 23.267], [6.436, 0.95, 21.869], [10.438, 6.491, 16.168], [7.902, 4.45, 23.261], [1.798, 4.356, 19.595], [1.507, 9.696, 23.693], [0.07, 2.7, 22.164], [9.159, 0.956, 21.676], [6.585, 4.074, 14.53], [1.723, 1.002, 19.467], [8.015, 5.638, 13.406], [0.396, 6.253, 20.019], [8.141, 9.84, 19.675], [2.656, 7.947, 23.27], [3.378, 7.893, 18.167], [9.99, 6.186, 18.222], [5.318, 6.2, 22.16], [6.432, 4.45, 21.87], [7.903, 7.949, 23.262], [5.94, 2.43, 15.748], [4.332, 9.708, 18.25], [3.908, 0.95, 21.682], [5.566, 5.725, 15.159], [6.756, 6.2, 23.685], [3.949, 9.702, 23.639], [7.065, 8.091, 19.652], [3.907, 7.954, 21.683], [1.949, 8.002, 19.751], [7.905, 0.95, 23.259], [1.184, 0.949, 21.878], [0.071, 9.698, 22.163], [8.647, 7.777, 18.342], [6.971, 4.28, 19.72], [10.356, 9.236, 16.182], [5.318, 2.7, 22.161], [2.926, 6.176, 20.017], [5.776, 4.638, 18.172], [9.788, 1.75, 14.884], [1.182, 4.45, 21.882], [1.509, 6.197, 23.7], [3.952, 6.2, 23.636], [5.686, 2.683, 20.092], [6.757, 9.701, 23.688], [3.041, 0.681, 17.746], [0.342, 0.884, 17.999], [9.153, 4.456, 21.677], [3.905, 4.454, 21.68], [9.197, 6.199, 23.641], [8.072, 2.566, 19.312], [1.184, 7.944, 21.881], [6.55, 0.554, 16.145], [5.318, 9.701, 22.164], [4.453, 6.219, 18.659], [5.621, 9.622, 20.006], [6.434, 7.951, 21.871], [1.09, 0.563, 15.558], [0.829, 7.943, 18.0], [5.717, 0.859, 18.116], [3.18, 4.85, 17.894], [4.304, 2.816, 17.602], [2.028, 5.289, 16.046], [7.553, 0.29, 14.519], [9.863, 4.168, 14.173], [7.977, 2.766, 13.431], [0.491, 2.72, 20.08], [8.204, 4.152, 15.832], [4.504, 7.773, 14.738], [0.84, 1.574, 10.881], [9.406, 2.757, 17.466], [7.191, 6.116, 16.8], [2.182, 7.779, 15.506]]}, "structure_after_r2SCAN": {"cell_angstrom": [10.5, 10.5, 29.0], "elements": "O O O O O Si Si O O O O O O O Si O O Si O O O Si Si Si Si O O Si O O O Si O Si O O O O O O O Si O O O Si O Si O O Si Si O O Si O Si O O Si Si O O O Si O Si O O Si O Si O O O O Hf Hf O Hf Hf O O O O O O O O Hf O O Hf Hf O Hf O Hf Hf O O O Hf O Hf Hf O Hf O Hf O O O O Hf O Hf Hf O Hf O Hf O Hf O O O O O O O O O O O O O O O Hf Hf Hf O O Na O O O La Na O La O O O La Na La Na O", "tags": "0001000011000001111000010111010011111001001001101011111011010011100111102112122122111112222121222111112112221121221212221112111222121122212121121111111111111111", "positions_angstrom": [[8.595, 2.858, 5.3], [7.49, 2.323, 7.61], [4.572, 2.184, 7.894], [1.984, 3.414, 14.466], [8.938, 7.068, 8.551], [7.246, 3.088, 6.201], [4.482, 1.883, 6.305], [7.182, 4.684, 6.483], [5.448, 3.477, 12.852], [2.847, 1.335, 9.416], [0.291, 10.341, 7.964], [3.583, 8.041, 5.848], [9.866, 8.601, 6.258], [5.073, 6.066, 6.412], [10.054, 2.414, 5.902], [10.372, 6.117, 12.186], [0.623, 3.118, 12.232], [3.928, 2.643, 9.319], [3.445, 4.215, 9.618], [5.875, 2.416, 5.621], [7.478, 7.368, 6.45], [3.532, 6.531, 6.452], [8.811, 2.454, 8.532], [0.73, 7.69, 15.823], [6.568, 6.095, 6.986], [8.556, 4.152, 9.061], [1.893, 9.673, 10.355], [4.715, 9.835, 11.989], [2.935, 6.519, 7.972], [2.337, 5.007, 12.408], [10.207, 0.818, 5.564], [3.209, 9.513, 6.436], [3.151, 2.391, 12.198], [9.582, 9.424, 11.961], [2.219, 7.401, 11.702], [3.174, 9.661, 12.65], [9.111, 1.218, 9.498], [2.65, 5.409, 5.638], [6.499, 6.269, 8.608], [5.07, 2.405, 10.427], [4.184, 0.282, 6.06], [2.167, 3.931, 6.179], [1.26, 5.728, 9.977], [8.343, 9.506, 8.077], [10.048, 2.59, 7.512], [8.053, 5.779, 9.231], [5.229, 0.796, 12.465], [9.527, 10.202, 8.974], [8.081, 6.111, 10.789], [0.786, 3.398, 5.476], [2.071, 3.41, 12.868], [1.965, 8.979, 11.832], [9.743, 9.383, 10.327], [4.469, 9.863, 10.343], [1.387, 6.014, 11.594], [2.064, 4.099, 7.814], [3.151, 10.195, 9.449], [5.969, 5.938, 19.677], [1.741, 9.798, 5.84], [8.728, 6.516, 12.211], [8.673, 8.107, 7.282], [3.147, 9.31, 8.038], [8.697, 8.146, 12.395], [5.904, 7.521, 17.657], [8.744, 1.279, 13.662], [3.262, 2.797, 5.774], [2.335, 5.307, 8.884], [0.579, 9.238, 12.583], [5.49, 8.592, 12.583], [4.785, 2.31, 12.032], [9.26, 0.462, 12.302], [0.245, 10.005, 6.374], [3.96, 2.402, 23.171], [0.614, 4.231, 17.496], [5.117, 9.4, 15.739], [1.518, 2.402, 23.231], [6.964, 0.672, 19.21], [2.667, 4.151, 22.806], [9.167, 7.651, 21.217], [9.656, 9.4, 17.798], [0.079, 5.9, 21.707], [9.208, 9.406, 23.167], [2.876, 2.393, 19.022], [2.9, 9.476, 19.362], [8.146, 0.23, 17.08], [0.372, 9.306, 19.534], [8.445, 4.871, 18.327], [9.207, 2.406, 23.169], [6.766, 2.403, 23.224], [2.666, 0.651, 22.804], [6.447, 0.654, 21.406], [10.424, 6.25, 15.708], [7.913, 4.153, 22.798], [1.831, 4.092, 19.148], [1.518, 9.4, 23.23], [0.081, 2.403, 21.701], [9.17, 0.659, 21.213], [6.664, 3.933, 14.382], [1.743, 0.697, 19.04], [8.087, 5.62, 13.362], [0.436, 5.981, 19.56], [8.146, 9.528, 19.313], [2.666, 7.65, 22.807], [3.388, 7.598, 17.677], [9.991, 5.913, 17.794], [5.329, 5.904, 21.697], [6.443, 4.154, 21.407], [7.914, 7.652, 22.799], [6.008, 2.216, 15.419], [4.331, 9.422, 17.805], [3.919, 0.654, 21.219], [5.556, 5.552, 14.962], [6.767, 5.904, 23.222], [3.96, 9.406, 23.176], [7.07, 7.803, 19.226], [3.918, 7.657, 21.22], [1.976, 7.695, 19.293], [7.916, 0.654, 22.796], [1.195, 0.652, 21.415], [0.082, 9.401, 21.7], [8.647, 7.512, 17.894], [6.942, 3.992, 19.282], [10.291, 8.997, 15.766], [5.329, 2.403, 21.698], [2.977, 5.9, 19.557], [5.801, 4.346, 17.706], [9.894, 1.673, 14.743], [1.193, 4.154, 21.42], [1.52, 5.901, 23.237], [3.962, 5.904, 23.173], [5.666, 2.374, 19.63], [6.768, 9.404, 23.225], [3.012, 0.384, 17.284], [0.356, 0.565, 17.594], [9.164, 4.159, 21.214], [3.916, 4.157, 21.217], [9.208, 5.902, 23.178], [8.056, 2.295, 18.952], [1.195, 7.647, 21.418], [6.565, 0.319, 15.764], [5.328, 9.404, 21.701], [4.494, 5.933, 18.17], [5.621, 9.328, 19.549], [6.445, 7.654, 21.408], [1.195, 0.338, 15.35], [0.827, 7.669, 17.542], [5.669, 0.575, 17.678], [3.188, 4.548, 17.49], [4.276, 2.525, 17.167], [2.152, 5.2, 15.698], [7.715, 0.168, 14.221], [9.963, 4.146, 14.08], [8.094, 2.711, 13.253], [0.474, 2.446, 19.588], [8.275, 4.029, 15.661], [4.499, 7.541, 14.38], [0.811, 1.441, 10.9], [9.495, 2.48, 17.213], [7.284, 6.078, 16.417], [2.131, 7.582, 15.049]]}, "run_times": ["melt and quench of 2 cells with the learned potential PET-MAD, 64 runs (160 atoms): 2,275 to 6,032 s each on 4 vCPUs (AMD EPYC, Intel Xeon).", "r²SCAN relaxation, 125 runs (160 atoms): 146 to 963 s each on 16 vCPUs (AMD EPYC, Intel Xeon).", "HSE06 single point, 4 runs (160 atoms): 442 to 851 s each on 16 vCPUs (AMD EPYC, Intel Xeon)."]}